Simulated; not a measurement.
{"formula": "C12H12BrP", "space_group": "C2/m", "property": "band gap", "method": {"name": "HSE06, without phonons or spin–orbit coupling, but for the values that name the coupling", "program": "dft", "known_error": ""}, "structure": {"cell": {"a": 16.668, "b": 7.392, "c": 9.522, "beta": 105.47}, "sites": [["C", "4i", 0.0755, 0, 0.2674], ["C", "4i", 0.0766, 0, 0.6666], ["C", "4i", 0.2591, 0, 0.7875], ["C", "4i", 0.3913, 0, 0.036], ["C", "8j", 0.038, 0.1637, 0.2851], ["C", "8j", 0.0382, 0.1644, 0.6816], ["C", "8j", 0.1421, 0.3367, 0.0256], ["C", "8j", 0.2085, 0.3357, 0.15], ["H", "4i", 0.136, 0, 0.245], ["H", "4i", 0.4437, 0, 0.1322], ["H", "8j", 0.0693, 0.2903, 0.2771], ["H", "8j", 0.0673, 0.2909, 0.6639], ["H", "8j", 0.1159, 0.21, 0.9768], ["H", "8j", 0.1797, 0.1615, 0.5494], ["H", "8j", 0.2348, 0.2093, 0.2], ["P", "4i", 0.1752, 0, 0.6251], ["Br", "4i", 0.3228, 0, 0.4513]], "relaxed_in": "r²SCAN+rVV10", "starting_structure": "a measured one from the Crystallography Open Database"}, "values": {"band_gap_eV": 3.98, "gap_type": "direct", "valence_top_at": "Γ", "conduction_bottom_at": "Γ", "least_direct_gap_eV": 3.98, "band_gap_with_spin_orbit_eV": 3.91}, "ground_state": {"method": "r²SCAN+rVV10", "program": "dft", "energy_above_hull_meV_per_atom": 174, "band_gap_eV": 3.18, "magnetic_order": "none"}, "notes_on_the_results": {"notes": ["The gap with spin–orbit coupling is HSE06's, less the 0.07 eV that the coupling takes from the gap in r²SCAN on this structure."]}, "run_times": {"this_property": ["HSE06 single point with band energies (52 atoms, 15 k-points, bands at 5 k-points): 28 s on 16 vCPUs (AMD EPYC).", "r²SCAN single point, 2 runs (52 atoms): 6 s (3×3×3 k-mesh) and 10 s (72 k-points) on 16 vCPUs (AMD EPYC).", "r²SCAN single point with band energies, 2 runs (52 atoms, 3×3×3 k-mesh): 7 s (bands at 5 k-points) and 14 s (bands at 46 k-points) on 16 vCPUs (AMD EPYC).", "r²SCAN+SOC single point with band energies (52 atoms, 3×3×3 k-mesh, with a search for the band edges over many further k-points): 15 s on 16 vCPUs (AMD EPYC).", "Together these used 21 vCPU-minutes.", "Of these, the runs added for a study of the band edges with spin–orbit coupling (methods run: r²SCAN, r²SCAN+SOC) used 14 vCPU-minutes.", "A calculation may also rest on runs that weren't added for it."]}}